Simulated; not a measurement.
{"formula": "In2Ga7", "space_group": "P-31m", "property": "optical response and colour of a metal", "method": {"name": "r²SCAN", "program": "dft", "known_error": "In our tests on 21 metals, its reflectance near 633 nm missed the measured one by 4 percentage points in the median, but by 19 to 28 in copper, TiN and AuAl₂, and in an earlier test by 38 in VN."}, "notes": ["The spectrum is that of independent particles, without local fields or spin–orbit coupling. The free electrons' damping isn't calculated, but taken as 0.1 eV. The transitions between bands are smeared by 0.1 eV, and their lifetimes, which would smooth peaks and dips, are left out.", "A reflectance is a flat surface's at normal incidence, and the colour is that of its mirror reflection in daylight. They and ε are means over polarisations. The film is free-standing and has that mean ε, and the sunlight is AM1.5G. The sphere is far smaller than the wavelength, and a value for a range is a mean over photon energy. The dip is the lowest clear local minimum from 390 to 750 nm, and its place is only rough.", "The lowest plasmon is taken as the first energy at which ε₁ rises through zero with an ε₂ under 2, or under 5 if that zero is sharp. The strongest peak of energy loss can lie far higher. Over 8 eV ε₁ often grazes zero, so the plasmon can be many eV wide, and another zero could have counted. Its energy hasn't been tested against measurement."], "caution": "The crystal's structure or ground state is in some doubt; see the notes after the results.", "structure": {"cell": {"a": 6.071, "c": 5.782}, "sites": [["In", "2c", "1/3", "2/3", 0], ["Ga", "1a", 0, 0, 0], ["Ga", "6k", 0.3184, 0, 0.3457]], "relaxed_in": "r²SCAN", "starting_structure": "a calculated one from the Alexandria database"}, "values": {"unscreened_plasma_energy_of_free_electrons_eV": 9.49, "least_unscreened_plasma_energy_over_polarisations_eV": 8.68, "polarisation_of_plasmon_and_onset": "across c", "lowest_plasmon_eV": 12.89, "interband_onset_eV": null, "reflectance_percent": {"450 nm": 85, "550 nm": 82, "633 nm": 77, "650 nm": 76}, "permittivity_at_633_nm": {"ε1": -24, "ε2": 38}, "dip_in_reflectance": {"wavelength_nm": 660, "reflectance_percent": 76}, "interband_ε2": {"0.5 eV": 98, "0.75 eV": 34, "1 eV": 16, "1.25 eV": 22, "1.5 eV": 29, "2 eV": 37, "3 eV": 9.9, "5 eV": 1.6}, "plasmonic_quality_−ε1/ε2_at_633_nm": 0.64, "colour_CIELAB": {"L*": 92, "a*": -2, "b*": -3, "C*": 4}, "sunlight_absorbed_by_an_opaque_piece_percent": 16, "daylight_through_a_10_nm_film_percent": 8, "width_of_hyperbolic_range_eV": 0.0, "absorption_of_a_small_sphere_in_water_um2_per_um3": {"400 to 700 nm": 5.0, "700 to 1350 nm": 1.9}, "mean_interband_ε2_from_800_to_2500_nm": 32}, "ground_state": {"method": "r²SCAN", "program": "dft", "energy_above_hull_meV_per_atom": 96, "magnetic_order": "none"}, "notes_on_the_results": {"notes": ["The free electrons' plasma energy is 9.49 eV (9.9 across c and 8.7 along c). The plasmon is given for light polarised across c, where the crystal conducts best. With the transitions between bands, the lowest plasmon lies at 12.89 eV, where that polarisation's ε₁ rises through zero and ε₂, with the free electrons' part, is 0.15.", "Up to 8 eV, the mean ε₂ of the transitions between bands has a local peak of 37 at 2.0 eV. For light polarised across c, the ε₂ of the transitions between bands is already over 1 at 0.3 eV, the lowest energy that is looked at, so no onset is given. A clear window, in which it stays under 1 just above the plasmon, is looked for only where the plasmon lies under 5 eV.", "At 633 nm, depending on the polarisation, it reflects 78% across c and 73% along c, a contrast of 5 points.", "The absorption of a small sphere of it in water has no strong, clear peak between 0.5 and 5 eV, but rises to 45 μm² per μm³ by 5 eV. The sphere's plasmon needs ε₁ near −3.5 and a small ε₂.", "The remaining notes are on the crystal's structure and ground state.", "The crystal's relaxation moved far from the starting structure."]}, "run_times": {"this_property": ["r²SCAN single point with independent-particle optics (9 atoms, 392 k-points, 114 bands, k·p interpolation between the k-points): 77 s on 4 vCPUs (AMD EPYC)."]}}